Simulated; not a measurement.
{"material": "amorphous SiO₂/largely crystalline HfO₂ with an oxide layer of 75% La and 25% Al", "family": "dipole layers between amorphous silica and largely crystalline hafnia", "design": {"dopant": "La", "codopant": "Al", "share": 25}, "added_cations_1e14_per_cm2": {"Al": 1.81, "La": 5.44}, "method": "Learned potentials made this structure. NEP89 quenched the two films, and PET-MAD relaxed them, and then, with every mass set to 25 u, melted the middle of the stack at 5000 K, held it at 3200 K for 4.5 ps, cooled it to 1400 K in 9 ps and then to 100 K, and relaxed it. r²SCAN at 500 eV (PAW, Γ point, dipole correction) then relaxed it for up to 12 steps, towards 0.12 eV/Å. Atoms tagged 0 stayed where the potentials put them, and those tagged 2 moved as one body. The undoped stacks' and crystalline oxides' values were calculated beforehand in the DFT code, with the same PAW files. A threshold shift is the vacuum step of a blank, which is the same stack with a layer of HfO₂, less this stack's.", "check_against_measurements": "This method missed its check: for six elements, differences between mean shifts were 0.32 V off, where 0.25 was allowed and predicting no change gives 0.44. That supports a large change's direction, and not its size. The other quantities are unchecked. Measured with Al alone, in other stacks: +40 mV for each 10¹⁴/cm² (Suarez-Segovia et al., IEEE Electron Device Letters), and +0.12 V for 0.56 nm of its oxide (Zheng et al., IEEE Transactions on Electron Devices, 2022).", "limits": "There is no silicon channel, gate metal or fixed charge, and the layer was put at the interface by hand. The potentials have no explicit long-range electrostatics. PET-MAD's energies favour large dipoles more than r²SCAN's do, so it probably exaggerates differences between layers. The slab's free faces can set its gap. The melt's height is fixed by an assumed volume for each oxide, which the added thickness mostly repeats.", "note": "This is one small glass. Its step scatters from glass to glass by 0.6 to 1.2 V, depending on the layer, so only the mean of many is a prediction. A state's shares are as the DFT code divides it among the atoms, and another division would give other shares.", "zero_of_the_shifts": "The blank only adds HfO₂ to HfO₂, which should shift nothing, yet its vacuum step lies 0.26 ± 0.05 V from that of the stack with no layer, for an unknown cause. So the zero of these shifts is unsure by about that much, and those from the blank were mostly more negative than the measured ones.", "threshold_shift_of_all_cells_V": {"mean": -0.486, "standard_error": 0.073, "cells": 128, "mean_from_the_stack_with_no_layer": -0.221}, "r2SCAN": {"vacuum_step_hafnia_less_silica_eV": -2.547, "slab_gap_eV": 3.798, "highest_filled_state_shares": {"O": 0.93, "Si": 0.02, "Hf": 0.0, "Al": 0.0, "La": 0.05}, "lowest_empty_state_shares": {"O": 0.4, "Si": 0.0, "Hf": 0.6, "Al": 0.0, "La": 0.0}, "threshold_shift_V": 1.445, "largest_force_left_eV_per_angstrom": 0.119, "dopants": {"Al": {"effective_coordination_number": 3.95, "oxygen_bond_angstrom": 1.769, "share_of_its_oxygens_on_Si": 0.43, "share_of_its_oxygens_on_Hf": 0.29}, "La": {"effective_coordination_number": 5.08, "oxygen_bond_angstrom": 2.406, "share_of_its_oxygens_on_Si": 0.5, "share_of_its_oxygens_on_Hf": 0.46}}, "Si_O_Si_bridges": 41, "oxygens_on_one_Si": 14, "O_O_bonds": 0}, "structure_from_the_learned_potentials": {"cell_angstrom": [10.5, 10.5, 29.0], "elements": "O Si O Si O O Si Si O Si O Si O O O O Si O O O O Si Si O O O Si O O O O O Si O O O O Si O O O O Si O O Si Si Si O O O Si O O Si O O O O O O Si Si O O O O O Si Si Si Si O O O O O Hf O Hf O Hf O O O O Hf O O O Hf O O O Hf Hf O O O O O Hf O O O Hf O O O O O Hf Hf Hf Hf Hf Hf O O Hf O O O O Hf Hf O Hf O O Hf O Hf O O O O Hf Hf Hf O O O O O Al O O O La O O La O La O O Al La La O La O O", "tags": "11000111100000111010100001100110101010001001010000001100100111111111110012121112111122121221121111122122122212211212212221221212222211112212121111111111111111111111", "positions_angstrom": [[0.219, 5.219, 14.39], [4.101, 1.211, 12.653], [5.775, 4.204, 5.422], [0.482, 7.724, 6.065], [7.397, 4.171, 7.432], [2.766, 3.511, 9.772], [5.67, 10.054, 10.949], [8.004, 8.023, 16.216], [3.141, 2.449, 12.263], [7.151, 4.893, 5.985], [1.87, 5.605, 8.301], [2.647, 4.184, 8.311], [4.549, 8.046, 6.323], [10.038, 4.964, 7.297], [7.202, 2.512, 9.527], [7.51, 5.224, 9.941], [6.551, 6.49, 9.625], [0.224, 9.252, 5.521], [7.672, 7.658, 9.531], [6.677, 8.81, 7.436], [5.152, 1.036, 11.43], [1.114, 0.074, 5.974], [10.056, 5.0, 5.666], [2.691, 8.866, 8.226], [0.391, 0.531, 7.342], [8.15, 1.724, 11.819], [2.833, 3.781, 11.369], [0.072, 7.45, 7.641], [1.223, 1.496, 5.192], [10.115, 5.98, 9.773], [4.736, 1.319, 14.159], [8.544, 4.627, 5.161], [3.031, 8.611, 9.85], [0.797, 4.043, 5.185], [1.468, 4.426, 11.867], [3.434, 2.932, 5.477], [6.857, 10.126, 9.821], [5.918, 7.465, 6.954], [4.088, 4.281, 7.576], [10.306, 6.548, 5.183], [6.004, 3.212, 16.76], [8.363, 1.619, 7.527], [0.286, 5.98, 8.321], [9.433, 3.58, 10.472], [2.669, 10.062, 6.027], [8.989, 5.133, 10.564], [9.507, 0.617, 8.149], [7.537, 9.067, 8.782], [5.611, 6.534, 8.246], [2.092, 7.518, 6.013], [8.942, 9.605, 8.254], [4.738, 3.371, 6.379], [3.239, 10.289, 12.847], [9.629, 1.178, 9.665], [7.131, 2.637, 7.916], [1.788, 3.089, 7.439], [4.059, 7.058, 12.975], [5.706, 2.26, 7.15], [6.842, 6.506, 6.017], [6.064, 9.304, 12.312], [4.423, 9.389, 10.125], [8.581, 2.201, 10.353], [4.2, 6.435, 11.511], [5.717, 6.679, 10.974], [4.037, 4.83, 11.583], [8.76, 9.49, 16.265], [3.253, 7.059, 10.315], [1.885, 9.126, 10.908], [1.749, 9.551, 12.5], [8.466, 2.23, 13.31], [1.808, 2.898, 5.801], [3.081, 8.616, 6.661], [1.192, 2.201, 15.435], [2.032, 9.056, 23.835], [7.277, 5.291, 18.165], [5.532, 9.054, 23.831], [3.724, 8.364, 18.075], [0.293, 7.023, 19.736], [8.982, 8.08, 19.814], [3.783, 2.656, 23.397], [2.034, 2.851, 20.025], [3.717, 1.74, 19.752], [0.186, 0.389, 18.187], [3.833, 5.602, 18.183], [3.785, 4.126, 22.006], [7.284, 4.124, 22.015], [5.403, 4.263, 18.31], [2.041, 6.613, 23.779], [0.286, 5.736, 18.197], [0.282, 4.128, 22.018], [7.282, 2.652, 23.401], [1.511, 8.484, 13.756], [3.771, 0.431, 18.225], [9.032, 6.612, 23.786], [3.814, 6.981, 19.68], [0.279, 1.728, 19.69], [3.598, 3.046, 18.06], [5.645, 8.029, 19.699], [2.044, 5.58, 20.138], [2.036, 3.804, 23.827], [7.286, 1.399, 21.815], [5.41, 9.563, 18.269], [3.791, 6.654, 21.821], [0.275, 1.402, 21.82], [1.78, 4.733, 16.401], [5.535, 5.243, 22.303], [0.28, 9.374, 22.021], [7.285, 6.652, 21.824], [5.439, 10.009, 16.301], [3.781, 9.374, 22.014], [9.03, 3.803, 23.835], [9.202, 4.4, 18.265], [2.037, 4.372, 18.453], [3.784, 7.905, 23.408], [2.015, 9.579, 18.356], [0.282, 7.907, 23.414], [9.032, 5.244, 22.311], [1.987, 0.326, 20.093], [5.534, 1.36, 23.767], [7.282, 7.904, 23.411], [3.781, 1.399, 21.815], [9.024, 0.301, 20.167], [7.284, 9.371, 22.017], [5.534, 6.61, 23.78], [9.095, 9.575, 18.415], [0.281, 2.656, 23.405], [5.497, 0.238, 20.129], [5.533, 10.488, 22.298], [0.284, 6.655, 21.829], [9.03, 9.055, 23.839], [2.031, 10.491, 22.304], [5.53, 3.802, 23.828], [7.285, 6.775, 19.649], [0.327, 8.356, 18.013], [0.387, 3.159, 18.227], [9.051, 5.531, 20.13], [2.031, 1.364, 23.772], [9.031, 10.491, 22.305], [7.226, 1.508, 19.785], [2.035, 5.244, 22.305], [5.612, 2.782, 19.681], [9.028, 1.361, 23.778], [9.274, 3.993, 16.261], [2.037, 8.093, 19.902], [8.546, 0.941, 14.286], [0.468, 3.798, 15.578], [8.743, 2.784, 19.423], [9.216, 6.94, 15.98], [7.294, 0.312, 18.172], [3.278, 1.536, 16.087], [0.621, 0.156, 12.724], [9.14, 5.465, 12.167], [1.056, 6.955, 15.753], [5.562, 5.526, 20.148], [8.089, 5.265, 14.576], [7.302, 3.163, 13.975], [7.393, 8.086, 17.787], [0.059, 4.519, 12.767], [4.962, 8.734, 14.125], [0.168, 0.118, 14.895], [2.081, 9.982, 16.339], [6.806, 1.359, 15.728], [6.902, 7.55, 15.141], [9.847, 3.064, 13.433]]}, "structure_after_r2SCAN": {"cell_angstrom": [10.5, 10.5, 29.0], "elements": "O Si O Si O O Si Si O Si O Si O O O O Si O O O O Si Si O O O Si O O O O O Si O O O O Si O O O O Si O O Si Si Si O O O Si O O Si O O O O O O Si Si O O O O O Si Si Si Si O O O O O Hf O Hf O Hf O O O O Hf O O O Hf O O O Hf Hf O O O O O Hf O O O Hf O O O O O Hf Hf Hf Hf Hf Hf O O Hf O O O O Hf Hf O Hf O O Hf O Hf O O O O Hf Hf Hf O O O O O Al O O O La O O La O La O O Al La La O La O O", "tags": "11000111100000111010100001100110101010001001010000001100100111111111110012121112111122121221121111122122122212211212212221221212222211112212121111111111111111111111", "positions_angstrom": [[0.088, 5.407, 14.276], [4.072, 1.392, 12.474], [5.775, 4.204, 5.422], [0.482, 7.724, 6.065], [7.397, 4.171, 7.432], [2.804, 3.607, 9.802], [5.643, 10.193, 10.831], [8.08, 8.356, 16.039], [3.05, 2.616, 12.257], [7.151, 4.893, 5.985], [1.87, 5.605, 8.301], [2.647, 4.184, 8.311], [4.549, 8.046, 6.323], [10.038, 4.964, 7.297], [7.177, 2.519, 9.518], [7.416, 5.241, 9.939], [6.494, 6.53, 9.646], [0.224, 9.252, 5.521], [7.633, 7.686, 9.578], [6.677, 8.81, 7.436], [5.042, 1.185, 11.201], [1.114, 0.074, 5.974], [10.056, 5.0, 5.666], [2.691, 8.866, 8.226], [0.391, 0.531, 7.342], [8.119, 1.702, 11.75], [2.774, 3.964, 11.377], [0.072, 7.45, 7.641], [1.223, 1.496, 5.192], [10.056, 6.001, 9.744], [4.794, 1.573, 13.933], [8.544, 4.627, 5.161], [3.027, 8.673, 9.822], [0.797, 4.043, 5.185], [1.404, 4.632, 11.811], [3.434, 2.932, 5.477], [6.854, 10.198, 9.742], [5.918, 7.465, 6.954], [4.088, 4.281, 7.576], [10.306, 6.548, 5.183], [6.133, 4.258, 16.123], [8.363, 1.619, 7.527], [0.286, 5.98, 8.321], [9.378, 3.619, 10.428], [2.669, 10.062, 6.027], [8.911, 5.167, 10.52], [9.507, 0.617, 8.149], [7.537, 9.067, 8.782], [5.611, 6.534, 8.246], [2.092, 7.518, 6.013], [8.942, 9.605, 8.254], [4.738, 3.371, 6.379], [3.21, 10.489, 12.74], [9.648, 1.199, 9.652], [7.131, 2.637, 7.916], [1.788, 3.089, 7.439], [4.021, 7.308, 13.003], [5.706, 2.26, 7.15], [6.842, 6.506, 6.017], [6.054, 9.549, 12.237], [4.441, 9.409, 10.065], [8.576, 2.216, 10.302], [4.149, 6.592, 11.576], [5.65, 6.778, 10.979], [3.972, 4.987, 11.72], [8.985, 9.728, 16.007], [3.178, 7.143, 10.371], [1.874, 9.287, 10.801], [1.719, 9.791, 12.338], [8.457, 2.408, 13.144], [1.808, 2.898, 5.801], [3.081, 8.616, 6.661], [1.162, 2.599, 15.263], [2.19, 9.685, 23.518], [7.436, 5.855, 17.935], [5.69, 9.683, 23.514], [3.904, 8.941, 17.791], [0.469, 7.605, 19.417], [9.143, 8.659, 19.492], [3.941, 3.286, 23.08], [2.227, 3.426, 19.676], [3.935, 2.324, 19.391], [0.332, 0.937, 17.869], [3.943, 6.211, 17.842], [3.943, 4.755, 21.689], [7.443, 4.754, 21.698], [5.541, 4.917, 17.877], [2.199, 7.242, 23.463], [0.464, 6.261, 17.923], [0.44, 4.758, 21.702], [7.44, 3.281, 23.085], [1.402, 8.761, 13.604], [3.958, 1.017, 17.883], [9.19, 7.241, 23.47], [3.96, 7.564, 19.376], [0.452, 2.287, 19.36], [3.798, 3.628, 17.708], [5.773, 8.625, 19.489], [2.207, 6.17, 19.844], [2.194, 4.434, 23.51], [7.444, 2.029, 21.499], [5.591, 10.101, 17.998], [3.949, 7.284, 21.504], [0.433, 2.032, 21.504], [1.875, 5.12, 16.115], [5.693, 5.873, 21.986], [0.438, 10.004, 21.704], [7.443, 7.282, 21.508], [5.663, 10.44, 16.054], [3.939, 10.004, 21.698], [9.188, 4.433, 23.518], [9.336, 4.981, 18.044], [2.208, 4.929, 18.161], [3.942, 8.535, 23.091], [2.192, 10.141, 18.026], [0.44, 8.537, 23.098], [9.19, 5.874, 21.994], [2.168, 0.918, 19.759], [5.692, 1.99, 23.45], [7.441, 8.534, 23.094], [3.939, 2.029, 21.498], [9.197, 0.871, 19.859], [7.443, 10.001, 21.7], [5.692, 7.24, 23.464], [9.274, 10.107, 18.082], [0.439, 3.286, 23.088], [5.673, 0.868, 19.827], [5.692, 11.117, 21.981], [0.443, 7.284, 21.512], [9.188, 9.685, 23.522], [2.189, 11.121, 21.987], [5.688, 4.432, 23.511], [7.411, 7.364, 19.368], [0.519, 8.901, 17.722], [0.547, 3.707, 17.896], [9.21, 6.145, 19.855], [2.189, 1.994, 23.455], [9.189, 11.121, 21.988], [7.44, 2.078, 19.466], [2.194, 5.874, 21.988], [5.876, 3.346, 19.13], [9.187, 1.991, 23.461], [9.217, 4.258, 16.152], [2.203, 8.686, 19.612], [8.427, 1.244, 14.287], [0.445, 4.151, 15.558], [8.962, 3.377, 19.225], [9.173, 7.147, 15.957], [7.495, 0.894, 17.837], [3.258, 2.133, 15.734], [0.613, 0.424, 12.492], [9.039, 5.527, 12.108], [1.01, 7.274, 15.388], [5.675, 6.112, 19.826], [7.874, 5.529, 14.551], [7.324, 3.451, 13.659], [7.427, 8.616, 17.567], [-0.026, 4.63, 12.696], [4.995, 9.078, 14.084], [0.178, 0.555, 14.638], [2.238, 10.562, 16.032], [6.724, 1.982, 15.532], [6.948, 7.882, 14.996], [9.914, 3.067, 13.226]]}, "run_times": ["melt and quench of 2 cells with the learned potential PET-MAD, 64 runs (164 atoms): 2,437 to 4,564 s each on 4 vCPUs (AMD EPYC, Intel Xeon).", "r²SCAN relaxation, 128 runs (164 atoms): 139 to 1,220 s each on 16 vCPUs (AMD EPYC, Intel Xeon).", "HSE06 single point, 4 runs (164 atoms): 522 to 1,167 s each on 16 vCPUs (AMD EPYC, Intel Xeon)."]}